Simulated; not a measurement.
{"formula": "Y8As3TeSe4", "space_group": "R-3m", "property": "plasma frequency and Fermi velocity", "method": {"name": "r²SCAN+rVV10", "program": "The DFT code and BoltzTraP2 26.3.1", "known_error": "In our tests on 28 metals, its plasma frequencies missed the measured ones by 13% in the median and were mostly too high, most of all in the magnets Fe and FeSn, at 1.7 and 2.6 times the measured."}, "notes": ["BoltzTraP2 interpolated the bands from 8672 irreducible k-points. The sums over the Fermi surface are at 300 K, without spin–orbit coupling. The plasma frequency is Drude's, unscreened. All electrons are taken to have one mean free path λ, which isn't calculated. Correlations that make electrons heavier are left out."], "structure": {"cell": {"a": 8.253, "c": 20.071}, "sites": [["Y", "6c", 0, 0, 0.2458], ["Y", "18h", 0.1572, 0.8428, 0.084], ["As", "9d", 0.5, 0, 0.5], ["Te", "3b", 0, 0, 0.5], ["Se", "3a", 0, 0, 0], ["Se", "9e", 0.5, 0, 0]], "relaxed_in": "r²SCAN+rVV10", "starting_structure": "a calculated one from the Alexandria database"}, "values": {"plasma_frequency_eV": 3.75, "rms_fermi_velocity_1e5_m_per_s": 6.2, "resistivity_times_mean_free_path_1e-16_ohm_m2": 23.1, "lowest_plasma_frequency_eV": 3.62, "highest_plasma_frequency_eV": 4.0, "resistivity_times_mean_free_path_along_best_axis_1e-16_ohm_m2": 20.3, "resistivity_times_mean_free_path_along_worst_axis_1e-16_ohm_m2": 24.7}, "ground_state": {"method": "r²SCAN+rVV10", "program": "dft", "energy_above_hull_meV_per_atom": 22, "magnetic_order": "none"}, "notes_on_the_results": {"notes": ["The plasma frequency is 3.62 eV in the ab plane and 4.00 along c, with a root mean square of 3.75. On their own k-mesh, these sums have 0.35 states per eV and atom at the Fermi level.", "The resistivity times λ is 24.7 × 10⁻¹⁶ Ω m² in the ab plane and 20.3 along c, with a harmonic mean of 23.1."]}, "run_times": {"this_property": ["r²SCAN+rVV10 single point with band energies, 20 runs (16 atoms, 5×5×5 k-mesh): from 12 s (bands at 32 k-points) to 2.4 min (bands at 1,445 k-points) on 16 vCPUs (AMD EPYC), summing to 23 min.", "BoltzTraP2, band interpolation and Boltzmann transport, 6 runs (16 atoms, 6 bands): from 4 s (32 irreducible k-points) to 59 s (3,009 irreducible k-points) on 4 vCPUs (Intel Xeon), summing to 85 s.", "BoltzTraP2, band interpolation and Boltzmann transport (16 atoms, 6 bands, 8,672 irreducible k-points): 5.2 min on 32 vCPUs (Intel Xeon).", "Together these used 8.9 vCPU-hours."]}}